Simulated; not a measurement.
{"formula": "ZnBeSe2", "space_group": "Pmc2_1", "property": "spin–orbit splittings at the band edges", "method": {"name": "r²SCAN with spin–orbit coupling", "program": "dft", "known_error": "In our tests on 11 semiconductors with no atom heavier than tellurium, r²SCAN's split-off energies were typically 5% under the measured ones (in Carrier and Wei, arXiv:cond-mat/0403409), while its gaps are usually too narrow, and its spin splittings have had only one test against measurement (Sakano et al., arXiv:1205.3005)."}, "notes": ["The bands, and so the gap, were made self-consistent with spin–orbit coupling, with no atom moved.", "The remaining notes are on the crystal's structure and ground state.", "The gap in r²SCAN is typically 20 to 30% too narrow, by our tests."], "structure": {"cell": {"a": 3.802, "b": 6.64, "c": 6.288}, "sites": [["Zn", "2a", 0, 0.171, 0], ["Be", "2b", 0.5, 0.3395, 0.4964], ["Se", "2a", 0, 0.1822, 0.3883], ["Se", "2b", 0.5, 0.3525, 0.8543]], "relaxed_in": "r²SCAN", "starting_structure": "a calculated one from the Alexandria database"}, "values": {"r²SCAN_gap_without_the_coupling_eV": 2.98, "r²SCAN_gap_with_the_coupling_eV": 2.9, "valence_top_at": "Γ", "conduction_bottom_at": "Γ", "valence_split_off_energy_eV": 0.4, "valence_spin_splitting_meV": 0, "valence_spin_splitting_coefficient_α_eV_Å": 0.14, "conduction_spin_splitting_meV": 0, "conduction_spin_splitting_coefficient_α_eV_Å": 0.06}, "ground_state": {"method": "r²SCAN", "program": "dft", "energy_above_hull_meV_per_atom": 23, "magnetic_order": "none"}, "notes_on_the_results": {"notes": ["Without the coupling, the valence edge at Γ has three levels within 272 meV. With it, the second pair of levels there lies 165 meV lower than the first, and the third 524 meV lower. That fits one threefold level which the crystal field has split, with a split-off energy of 399 meV, though the levels' orbitals weren't examined.", "Without the coupling, the conduction edge isn't a threefold level that lies clear of the other bands, so it gets no split-off energy.", "Spins at the valence edge: the band's two branches lie within 1 meV of each other. Near Γ they part by 2αk, with a linear coefficient α of 0.14 eV Å along [1 0 0] and next to nothing across it. The spins keep mostly to one axis, along [0 1 0]. Their component along it makes up 95% of their squared length, with each direction of k weighted by its splitting squared. Rashba's pattern makes up 72% of the spins' squared length, with the same weights.", "Spins at the conduction edge: the band's two branches lie within 1 meV of each other. Near Γ they part by 2αk, with a linear coefficient α of 0.06 eV Å along [1 0 0], under 0.05 along [0 1 0], and next to nothing at right angles to both. The spins circle round the point at right angles to k, in Rashba's pattern. Their component along any one axis makes up at most 70% of their squared length, with each direction of k weighted by its splitting squared. Rashba's pattern makes up 96% of the spins' squared length, with the same weights."]}, "run_times": {"this_property": ["r²SCAN+SOC single point with band energies (8 atoms, 54 k-points, with a search for the band edges over many further k-points): 21 s on 16 vCPUs (AMD EPYC)."]}}